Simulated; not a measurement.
{"formula": "Cs2NaVH6", "space_group": "P-3m1", "property": "magnetic ground state among collinear orders", "method": {"name": "r²SCAN", "program": "dft", "known_error": "On insulators without a U in our tests, it told rightly whether a magnet has a net moment or is an antiferromagnet in 124 of 135, missed measured ordered moments by 0.4 μB on average, and gave an order to 9 of 22 that really have none. Its competing phases and elements may have used any of our builds. Put on one zero, their energies agreed within 0.13 meV per atom in nine of ten, but about one magnetic run in fifty ended in another state."}, "notes": ["The moments are spins alone, and a site's is that within a sphere whose radius is about 0.4 of its atom's shortest bond."], "caution": "Some of these results are doubtful; see the notes after them.", "structure": {"cell": {"a": 6.404, "c": 5.701}, "sites": [["Cs", "2d", "1/3", "2/3", 0.2913], ["Na", "1a", 0, 0, 0], ["V", "1b", 0, 0, 0.5], ["H", "6i", 0.1314, 0.8686, 0.6908]], "relaxed_in": "r²SCAN", "starting_structure": "a calculated one from the Alexandria database"}, "values": {"magnetic_order": "antiferromagnetic", "kind_of_order_is_decided_in_this_method": true, "net_moment_μB_per_formula_unit": 0.0, "site_moments_μB": {"V": [1.33, -1.33]}, "list_of_orders_from_another_structure_or_filling": [{"order": "the ground state's order (spins opposed in all of the V–V pairs at 5.68 Å and 2/3 at 6.40 Å)", "energy_meV_per_magnetic_atom": -241}, {"order": "spins opposed in none of the V–V pairs at 5.68 Å and 2/3 at 6.40 Å", "energy_meV_per_magnetic_atom": -240}, {"order": "spins opposed in all of the V–V pairs at 5.68 Å and none at 6.40 Å", "energy_meV_per_magnetic_atom": -0.2}, {"order": "parallel spins", "energy_meV_per_magnetic_atom": 0}]}, "ground_state": {"method": "r²SCAN", "program": "dft", "energy_above_hull_meV_per_atom": 55}, "notes_on_the_results": {"notes": ["By their coarse meshes of k-points, the list's energies can be several meV off.", "Spins are opposed in all of the V–V pairs at 5.70 Å and in 2/3 at 6.40 Å. The spins form alternating (011) layers, 4.0 Å apart.", "This is the lowest state found from five collinear starts. The list's distances and energies, per V, are from rougher runs with fewer k-points, on the structure to which parallel spins first relaxed. With the two compared states relaxed and with the full k-points, this state lies 1.1 meV per V below parallel spins. The list leaves out the state without moments, which lies at +1250. In the list, the states at −0.2 and 0 are metals.", "Parallel spins gain 244 meV per V by a distortion that changes the crystal's symmetry, to which an opposed order led, and the comparison allows for that.", "In its magnetic order, a distortion strains the crystal by up to 0.8% and shifts atoms by up to 0.02 Å, which is averaged out in the structure that is given.", "The list is from before parallel spins gained 244 meV per V, so its differences hold much of that gain, and aren't couplings of the spins.", "Without a U, the gap in r²SCAN of a compound with moments on an open d shell can be several times too narrow."]}}